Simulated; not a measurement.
{"formula": "C12H9N3O2S", "space_group": "P-1", "property": "refractive index and optical absorption", "method": {"name": "r²SCAN+rVV10 by independent particles, moved to HSE06's gap, without excitons, local fields, phonons or spin–orbit coupling", "program": "dft", "known_error": "In our tests on three crystals of molecules or rare-gas atoms the refractive index was 6 to 9% too high, partly because their relaxed cells are denser than the measured ones."}, "notes": ["Local fields, which are strong in a molecule or a molecular ion, would lower the index most along its bonds, and can halve the birefringence, though they hardly changed a carbonate's.", "The onsets rest on HSE06's gap, which is too narrow in such crystals, and leave out excitons, which lower a real edge and so take back much of that error, or reverse it. In our two tests, that gap lay 0.3 and 0.4 eV above the measured edge of absorption.", "Coordinates of k are in the reciprocal axes of the conventional cell.", "The remaining notes are on the crystal's structure and ground state.", "In a crystal of molecules, the gap in r²SCAN+rVV10 was typically 35 to 45% narrower than by G₀W₀ in our tests."], "values": {"refractive_index_at_long_wavelengths": 1.86, "electronic_permittivity": 3.47, "refractive_index_at_589_nm": 1.93, "refractive_index_at_589_nm_by_polarisation": {"at 21° from a": 1.71, "at 38° from c": 1.93, "at 53° from c": 2.14}, "birefringence_at_long_wavelengths": 0.366, "birefringence_at_589_nm": 0.429, "abbe_number": 17, "onset_of_direct_absorption_at_1_per_μm_eV": 3.93, "onset_above_band_gap_eV": 0.08, "onset_of_direct_absorption_at_10_per_μm_eV": 3.96, "direct_absorption_at_589_nm_per_μm": 0, "efficiency_of_an_ideal_solar_cell_0.5_μm_thick_by_direct_absorption_percent": 0.1}, "structure": {"cell": {"a": 7.171, "b": 8.732, "c": 9.579, "alpha": 81.41, "beta": 70.75, "gamma": 67.93}, "sites": [["C", "2i", 0.0035, 0.2032, 0.4983], ["C", "2i", 0.0328, 0.7059, 0.6267], ["C", "2i", 0.0986, 0.7267, 0.3616], ["C", "2i", 0.1559, 0.6943, 0.9679], ["C", "2i", 0.1763, 0.54, 0.6177], ["C", "2i", 0.2365, 0.5664, 0.3487], ["C", "2i", 0.279, 0.471, 0.4746], ["C", "2i", 0.2974, 0.8889, 0.891], ["C", "2i", 0.3072, 0.7451, 0.9825], ["C", "2i", 0.3433, 0.3007, 0.7286], ["C", "2i", 0.4189, 0.3057, 0.4659], ["C", "2i", 0.4502, 0.2198, 0.593], ["H", "2i", 0.0648, 0.8018, 0.2662], ["H", "2i", 0.1135, 0.0773, 0.4887], ["H", "2i", 0.1041, 0.5919, 0.0156], ["H", "2i", 0.3142, 0.5088, 0.2418], ["H", "2i", 0.3688, 0.2362, 0.8305], ["H", "2i", 0.3923, 0.9653, 0.8722], ["H", "2i", 0.4112, 0.6885, 0.0496], ["H", "2i", 0.4443, 0.9072, 0.4081], ["H", "2i", 0.4995, 0.2493, 0.3587], ["O", "2i", 0.2107, 0.3107, 0.1008], ["O", "2i", 0.24, 0.036, 0.2261], ["N", "2i", 0.0648, 0.8068, 0.8723], ["N", "2i", 0.1525, 0.9263, 0.8222], ["N", "2i", 0.2108, 0.4545, 0.7422], ["S", "2i", 0.1145, 0.2034, 0.2008]], "relaxed_in": "r²SCAN+rVV10", "starting_structure": "a measured one from the Crystallography Open Database"}, "ground_state": {"method": "r²SCAN+rVV10", "program": "dft", "energy_above_hull_meV_per_atom": 300, "magnetic_order": "none"}, "notes_on_the_results": {"notes": ["Every transition is moved up by 0.74 eV, which makes the least direct gap 3.93 eV, as in HSE06. The band gap in HSE06 is 3.85 eV, and without phonons nothing is absorbed between the two.", "The transition across r²SCAN+rVV10's least direct gap, at the zone-boundary point k = (0, 0, 0.5), is weak: its Kane energy 2|p|²/m is 0.45 eV, as a mean over polarisations. The first transition at that point whose mean Kane energy is 1 eV or more lies 0.47 eV higher. But absorption is strong just above that gap, so the transition across the least direct gap doesn't describe the edge.", "Some polarisation reaches 1 per μm at 3.93 eV, and at 4.11 eV all of them do, a spread of 0.19 eV. The first polarisation lies at 36° from c and the last at 41° from b, 89° apart.", "Up to 11 eV, the mean ε₂, smoothed by 0.1 eV, has 5 peaks, of which the lowest in energy and the most prominent are 3.5 at 4.2 eV, 3.3 at 5.4 eV, 4.2 at 6.0 eV and 2.2 at 7.8 eV."]}, "run_times": {"this_property": ["HSE06 single point with band energies (54 atoms, 12 k-points, bands at 7 k-points): 51 s on 16 vCPUs (Intel Xeon).", "r²SCAN+rVV10 single point with independent-particle optics (54 atoms, 40 k-points, 219 bands, k·p interpolation between the k-points): 62 s on 16 vCPUs (Intel Xeon).", "r²SCAN+rVV10 single point with independent-particle optics (54 atoms, 40 k-points, 1 k-point for the optics, 75 empty bands): 32 s on 16 vCPUs (Intel Xeon).", "Together these used 39 vCPU-minutes."]}}